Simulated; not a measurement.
{"series": "The residual resistivity of Mo3Al (A15) with defects, about 6 for each 100 of all the crystal's sites", "what_changes": "the defect", "about": "These values are gathered from the members' own records, and the series may have further members that aren't given here. A pair of members is compared in the methods that have both. The methods disagree on it if two put it in opposite orders, each by more than any stated margin, and it's otherwise too close to tell if one is within that margin. Signs are counted likewise. A percentage is null where the mean size is within the margin. Agreement between methods doesn't show that they're right.", "quantities": [{"quantity": "the residual resistivity, in µΩ·cm", "methods_and_checks": [{"for": ["Al on sites of Mo", "Mo on sites of Al", "vacancies on sites of Al", "vacancies on sites of Mo"], "about": "The Kubo–Greenwood formula on plane-wave DFT in VASP, with our own extrapolation from an added scattering rate η to none, in three random supercells of about 200 sites, with their atoms at rest after relaxations by a learned potential and then PBEsol. The cells' scatter leaves a value unsure by several per cent or more, in all the methods alike, so close members' order is unsure. We didn't calculate whether a crystal would hold so much disorder. We compared about 680 of our results with about 3 defects for each 100 sites, in PBEsol, with the dilute limit by another method and program, which they needn't match exactly. In hosts with ample carriers, about 530 defects with no spin gave a median of 0.99 times that limit, with four fifths between 0.78 and 1.22 times, and all between 0.3 and 2.5. Another 70 weak scatterers, whose limit is under 5 µΩ·cm, gave 0.8 to 2.3 times, and 34 that were run with spin 0.2 to 1.9. In semimetals and other hosts with few carriers, 46 gave 0.1 to 3.3 times. That leaves out the cases that we call unresolved and ten whose guests lay in another place, and no larger amount was compared. The functionals share these errors, so their spread is no bound on them. This method narrowly passed its lab check on crystals. r²SCAN (or PBEsol, for three with moments) was off by a factor of 1.32 on average, where our limit for passing is 1.35, against the measured residual resistivities of 21 crystals with 2 to 26% of vacancies or solutes. It gave 0.6 to 1.3 times the measured value, but 3.5 times for one nitride whose perfect crystal is unstable. It put in the right order all ten pairs that differ only in amount, and whose measured values differ by over 20%. None had interstitials or exchanged atoms, and none was of NiAl, TiN, Ru, Mo, Rh or Ir."}, {"for": ["O between the sites"], "about": "The Kubo–Greenwood formula on plane-wave DFT in VASP, with our own extrapolation from an added scattering rate η to none, in three random supercells of about 200 sites, with their atoms at rest after relaxations by a learned potential and then PBEsol. That potential alone chose the place between the sites. The cells' scatter leaves a value unsure by several per cent or more, in all the methods alike, so close members' order is unsure. We didn't calculate whether a crystal would hold so much disorder. We compared about 680 of our results with about 3 defects for each 100 sites, in PBEsol, with the dilute limit by another method and program, which they needn't match exactly. In hosts with ample carriers, about 530 defects with no spin gave a median of 0.99 times that limit, with four fifths between 0.78 and 1.22 times, and all between 0.3 and 2.5. Another 70 weak scatterers, whose limit is under 5 µΩ·cm, gave 0.8 to 2.3 times, and 34 that were run with spin 0.2 to 1.9. In semimetals and other hosts with few carriers, 46 gave 0.1 to 3.3 times. That leaves out the cases that we call unresolved and ten whose guests lay in another place, and no larger amount was compared. The functionals share these errors, so their spread is no bound on them. This method narrowly passed its lab check on crystals. r²SCAN (or PBEsol, for three with moments) was off by a factor of 1.32 on average, where our limit for passing is 1.35, against the measured residual resistivities of 21 crystals with 2 to 26% of vacancies or solutes. It gave 0.6 to 1.3 times the measured value, but 3.5 times for one nitride whose perfect crystal is unstable. It put in the right order all ten pairs that differ only in amount, and whose measured values differ by over 20%. None had interstitials or exchanged atoms, and none was of NiAl, TiN, Ru, Mo, Rh or Ir."}], "members": [{"member": "Al on sites of Mo", "r²SCAN": 129.0, "PBEsol": 128.0, "LDA": 128.0}, {"member": "Mo on sites of Al", "r²SCAN": 91.1, "PBEsol": 90.9, "LDA": 90.7}, {"member": "O between the sites", "r²SCAN": 103.0, "PBEsol": 103.0, "LDA": 103.0}, {"member": "vacancies on sites of Al", "r²SCAN": 80.4, "PBEsol": 79.7, "LDA": 79.2}, {"member": "vacancies on sites of Mo", "r²SCAN": 156.0, "PBEsol": 152.0, "LDA": 151.0}], "agreement": {"margin": 2.0, "all methods": {"on_each_member's_sign": {"agree": 5, "disagree": 0}, "on_each_pair's_order": {"agree": 10, "disagree": 0}}, "PBEsol against r²SCAN": {"on_each_member's_sign": {"agree": 5, "disagree": 0}, "on_each_pair's_order": {"agree": 10, "disagree": 0}, "mean_difference": -1.18, "mean_absolute_difference_as_percent_of_the_mean_size": 1.1, "mean_absolute_difference_in_changes_between_members_as_percent_of_their_mean_size": 4.7}, "LDA against r²SCAN": {"on_each_member's_sign": {"agree": 5, "disagree": 0}, "on_each_pair's_order": {"agree": 10, "disagree": 0}, "mean_difference": -1.52, "mean_absolute_difference_as_percent_of_the_mean_size": 1.4, "mean_absolute_difference_in_changes_between_members_as_percent_of_their_mean_size": 5.7}}}]}